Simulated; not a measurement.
{"formula": "C12H11ClN4O4", "space_group": "P-1", "property": "band gap", "method": {"name": "HSE06, without phonons or spin–orbit coupling, but for the values that name the coupling", "program": "dft", "known_error": ""}, "notes": ["Coordinates of k are in the reciprocal axes of the conventional cell."], "structure": {"cell": {"a": 6.897, "b": 6.996, "c": 13.331, "alpha": 83.27, "beta": 79.15, "gamma": 86.91}, "sites": [["C", "2i", 0.0022, 0.0463, 0.2431], ["C", "2i", -0.0001, 0.1606, 0.5911], ["C", "2i", 0.0366, 0.3661, 0.8241], ["C", "2i", 0.0935, 0.2772, 0.9133], ["C", "2i", 0.0948, 0.7466, 0.4846], ["C", "2i", 0.1073, 0.9464, 0.3235], ["C", "2i", 0.1571, 0.5639, 0.1651], ["C", "2i", 0.2177, 0.6606, 0.9946], ["C", "2i", 0.2971, 0.7669, 0.4741], ["C", "2i", 0.2971, 0.1942, 0.9127], ["C", "2i", 0.3112, 0.9612, 0.3139], ["C", "2i", 0.4073, 0.8731, 0.3901], ["H", "2i", 0.0146, 0.6621, 0.5511], ["H", "2i", 0.0453, 0.1628, 0.0995], ["H", "2i", 0.1373, 0.3803, 0.7515], ["H", "2i", 0.1577, 0.1721, 0.5838], ["H", "2i", 0.2952, 0.0371, 0.9195], ["H", "2i", 0.2988, 0.7343, 0.8404], ["H", "2i", 0.3554, 0.2335, 0.9778], ["H", "2i", 0.3938, 0.0437, 0.2474], ["H", "2i", 0.3954, 0.2436, 0.8415], ["H", "2i", 0.4758, 0.5983, 0.9028], ["H", "2i", 0.4356, 0.1127, 0.6162], ["O", "2i", 0.1208, 0.095, 0.1556], ["O", "2i", 0.1771, 0.9218, 0.741], ["O", "2i", 0.3042, 0.5645, 0.6233], ["O", "2i", 0.4259, 0.2968, 0.4521], ["N", "2i", 0.0335, 0.7379, 0.9968], ["N", "2i", 0.2839, 0.5718, 0.0778], ["N", "2i", 0.3445, 0.6731, 0.9053], ["N", "2i", 0.3983, 0.6718, 0.5542], ["Cl", "2i", 0.2483, 0.46, 0.2719]], "relaxed_in": "r²SCAN+rVV10", "starting_structure": "a measured one from the Crystallography Open Database"}, "values": {"band_gap_eV": 2.79, "gap_type": "indirect", "valence_top_at": "zone-boundary point k = (0, 0.5, 0.5)", "conduction_bottom_at": "zone-boundary point k = (0, 0, 0.5)", "least_direct_gap_eV": 2.82, "least_direct_gap_at": "zone-boundary point k = (0, 0, 0.5)", "band_gap_with_spin_orbit_eV": 2.79}, "ground_state": {"method": "r²SCAN+rVV10", "program": "dft", "energy_above_hull_meV_per_atom": 309, "band_gap_eV": 1.95, "magnetic_order": "none"}, "notes_on_the_results": {"notes": ["Spin–orbit coupling doesn't change the gap in r²SCAN on this structure, and so is taken not to change HSE06's.", "The remaining notes are on the crystal's structure and ground state.", "Its volume ends 8% smaller than in the measured structure from which it began. The calculation leaves out thermal and zero-point expansion."]}, "run_times": {"this_property": ["HSE06 single point with band energies (64 atoms, 18 k-points, bands at 6 k-points): 40 s on 32 vCPUs (Intel Xeon).", "r²SCAN single point, 2 runs (64 atoms): 5 s (18 k-points) and 70 s (72 k-points) on 16 vCPUs.", "r²SCAN single point with band energies, 2 runs (64 atoms, 18 k-points): 18 s (bands at 31 k-points) and 38 s (bands at 73 k-points) on 16 vCPUs (Intel Xeon).", "r²SCAN+SOC single point with band energies (64 atoms, 18 k-points, with a search for the band edges over many further k-points): 45 s on 16 vCPUs (Intel Xeon).", "Together these used 68 vCPU-minutes.", "Of these, the runs added for a study of the band edges with spin–orbit coupling (methods run: r²SCAN, r²SCAN+SOC) used 47 vCPU-minutes.", "A calculation may also rest on runs that weren't added for it."]}}